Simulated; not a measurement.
{"formula": "KCuUSe3", "space_group": "Cmcm", "property": "a calculation that gave no result", "of": {"calculation": "harmonic phonons", "settings": {"functional": "r2SCAN", "listed": true}}, "method": {"name": "harmonic phonons, for the crystal as relaxed in r²SCAN+rVV10", "program": "dft"}, "notes": ["The remaining notes are on the crystal's structure and ground state.", "A partly filled 5f shell has several states in r²SCAN, and a calculation can end in one that is up to 0.1 eV per atom above the lowest, with another gap and another ranking of the magnetic orders.", "The ground state's moments on uranium are the spins alone, without the orbital moments that spin–orbit coupling brings. The real moments on uranium, and their order, may be quite different, or they may vanish.", "r²SCAN puts the filled 5f levels of uranium too high and the empty ones too low, so the real gap may be much wider than r²SCAN's.", "r²SCAN+rVV10 can choose the wrong magnetic order, or give one to a crystal that really has none."], "caution": "Some of these results are doubtful; see the notes after them.", "structure": {"cell": {"a": 4.09, "b": 14.267, "c": 10.7}, "sites": [["K", "4c", 0, 0.2547, 0.25], ["Cu", "4c", 0, 0.534, 0.25], ["U", "4a", 0, 0, 0], ["Se", "4c", 0, 0.9345, 0.25], ["Se", "8f", 0, 0.3694, 0.5645]], "relaxed_in": "r²SCAN+rVV10", "starting_structure": "a calculated one from the Materials Project"}, "ground_state": {"method": "r²SCAN+rVV10", "program": "dft", "energy_above_hull_meV_per_atom": 0, "magnetic_order": "ferromagnetic", "kind_of_order_is_decided_in_this_method": false}, "notes_on_the_results": {"notes": ["The spectrum isn't settled, since shifts of the atoms by about 0.003 Å changed the energy or the moments by more than harmonic forces allow.", "The remaining notes are on the crystal's structure and ground state.", "The magnetic order is undecided, since the lowest states are too close to rank with confidence."]}, "run_times": {"this_calculation": ["r²SCAN+rVV10 single point (12 atoms, 192 k-points, spin-polarised): 7.4 min on 16 vCPUs (AMD EPYC).", "r²SCAN+rVV10 single point, 14 runs (12 atoms, 192 k-points, spin-polarised): 16 to 20 min each on 32 vCPUs (AMD EPYC), summing to 4.1 h.", "Together these used 134 vCPU-hours."]}}